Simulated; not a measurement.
{"formula": "SrV3O7", "space_group": "Pnma", "property": "refractive index and optical absorption", "method": {"name": "r²SCAN+U by independent particles, moved to HSE06's gap, without excitons, local fields, phonons or spin–orbit coupling", "program": "dft", "known_error": "We have no test on magnets, and in our tests on 54 other crystals with direct gaps over 1.2 eV, it missed the refractive index measured below the gap by 3% on average."}, "notes": ["In a magnet one shift for all transitions is crude, and those within an ion's own shell, which colour many such crystals, are missing.", "The onsets share the error of HSE06's gap. In our tests on seven magnetic oxides of Ti or V, HSE06's gap was 0.9 to 2.2 eV wider than the measured one.", "Coordinates of k are in the reciprocal axes of the conventional cell.", "The remaining notes are on the crystal's structure and ground state.", "r²SCAN+U can choose the wrong magnetic order, or give one to a crystal that really has none.", "A U can give moments to a compound with one d electron that really has none, as it does the metal SrVO₃, and VO₂, whose ions really pair."], "values": {"refractive_index_at_long_wavelengths": 1.92, "electronic_permittivity": 3.69, "refractive_index_at_589_nm": 1.96, "refractive_index_at_589_nm_by_polarisation": {"along a": 2.1, "along b": 1.91, "along c": 1.86}, "birefringence_at_long_wavelengths": 0.23, "birefringence_at_589_nm": 0.241, "abbe_number": 32, "onset_of_direct_absorption_at_1_per_μm_eV": 3.87, "onset_above_band_gap_eV": 0.12, "onset_of_direct_absorption_at_10_per_μm_eV": 6.43, "direct_absorption_at_589_nm_per_μm": 0, "efficiency_of_an_ideal_solar_cell_0.5_μm_thick_by_direct_absorption_percent": 0.1}, "structure": {"cell": {"a": 10.918, "b": 10.471, "c": 5.28}, "sites": [["Sr", "4c", 0.0726, 0.25, 0.2207], ["V", "4c", 0.293, 0.25, 0.7261], ["V", "8d", 0.1897, 0.5177, 0.7312], ["O", "4c", 0.4417, 0.25, 0.7178], ["O", "8d", 0.0455, 0.5516, 0.7415], ["O", "8d", 0.2273, 0.1201, 0.4923], ["O", "8d", 0.2315, 0.1203, 0.9653]], "relaxed_in": "r²SCAN+U (U = 1 eV on V)", "starting_structure": "a calculated one from the Materials Project"}, "ground_state": {"method": "r²SCAN+U", "program": "dft", "energy_above_hull_meV_per_atom": 10, "magnetic_order": "antiferromagnetic"}, "notes_on_the_results": {"notes": ["Every transition is moved up by 1.61 eV, which makes the least direct gap 3.87 eV, as in HSE06. The band gap in HSE06 is 3.75 eV, and without phonons nothing is absorbed between the two.", "The transition across r²SCAN+U's least direct gap, at the zone-boundary point k = (0, 0.5, 0.5), is weak: its Kane energy 2|p|²/m is 0.02 eV, as a mean over polarisations (0.00 along a, 0.07 along b and 0.00 along c). Several states lie at each end, and the Kane energy is summed over those at one end. No transition at that point up to 3.0 eV higher has a mean Kane energy of 1 eV.", "Some polarisation reaches 1 per μm at 3.87 eV, and at 4.09 eV all of them do, a spread of 0.22 eV. By axis, it is first reached at 3.98 eV along a, 3.87 eV along b and 4.09 eV along c.", "Up to 11 eV, the mean ε₂, smoothed, has peaks of 0.57 at 4.6 eV, 6.5 at 8.2 eV and 4.6 at 10.3 eV."]}, "run_times": {"this_property": ["HSE06 single point with band energies (44 atoms, 12 k-points, bands at 2 k-points, spin-polarised): 8.6 min on 32 vCPUs (AMD EPYC).", "r²SCAN+U single point with independent-particle optics, 2 runs (44 atoms, 72 k-points, spin-polarised): 2.5 min (1 k-point for the optics, 142 empty bands) and 96 min (210 empty bands) on 16 vCPUs (AMD EPYC).", "Together these used 31 vCPU-hours."]}}